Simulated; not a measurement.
{"formula": "LaY4S5", "space_group": "Immm", "property": "Bader charges", "method": {"name": "r²SCAN, with Bader's analysis of the density", "program": "our DFT code", "known_error": "In our tests on over 100 crystals, our DFT code's and VASP's mean charges of an element differed by 0.01 e in the median, and by about 0.3 e at most, in perchlorates, where our DFT code's match a calculation with all the electrons."}, "notes": ["A Bader charge is not an oxidation state: in a salt it's usually smaller, and in an alloy it also counts how the atoms share the space.", "Our own script averages the atoms' charges, and gives any maximum of the density on a bond between two like atoms of a non-metal or metalloid to those atoms.", "Electrons between the atoms, as in an electride, count as an atom's unless the density has a maximum there."], "structure": {"cell": {"a": 3.94, "b": 5.616, "c": 19.87}, "sites": [["La", "2a", 0, 0, 0], ["Y", "4i", 0, 0, 0.2025], ["Y", "4i", 0, 0, 0.4006], ["S", "2d", 0.5, 0, 0.5], ["S", "4j", 0.5, 0, 0.1075], ["S", "4j", 0.5, 0, 0.3011]], "relaxed_in": "r²SCAN", "starting_structure": "a calculated one from the Alexandria database"}, "values": {"mean_charges_e": {"La": 1.49, "Y": 1.74, "S": -1.69}, "mean_basin_volumes_Å3": {"La": 21.6, "Y": 15.6, "S": 27.2}}, "ground_state": {"method": "r²SCAN", "program": "our DFT code", "energy_above_hull_meV_per_atom": 18, "magnetic_order": "none"}, "run_times": {"this_property": ["Our DFT code, r²SCAN single point with Bader charges (10 atoms, 400 k-points): 26 s on 4 vCPUs (AMD EPYC)."]}}